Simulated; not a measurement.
{"formula": "N2TeS2", "space_group": "C2/m", "property": "dielectric response", "method": {"name": "r²SCAN perturbation theory for the field, and r²SCAN+rVV10 finite displacements for the vibrations, at 0 K", "program": "dft", "known_error": "In our tests against measurements, in r²SCAN, electronic permittivities of main-group and closed-shell compounds were typically 4% too high (65 crystals)."}, "notes": ["In our tests on crystals that have gaps under 1.5 eV and no Pb or Bi, the electronic permittivity was up to 40% off.", "The indices and the reflectance, at normal incidence, hold well below the gap and above the vibrations, and the polarisability is by Clausius and Mossotti's relation. A single permittivity is a mean over directions, and the single index and the reflectance follow from the mean electronic permittivity. The principal indices are listed lowest first, and the birefringence is their spread.", "Tensors have x along a and y in the plane of a and b, and a Born tensor is that of the atom at its site's listed position, with a row for each direction of the field.", "The listed frequencies are harmonic, at Γ and transverse, with each degenerate set given once. Stability away from Γ wasn't calculated.", "The values leave out spin–orbit coupling.", "The remaining notes are on the crystal's structure and ground state.", "Without spin–orbit coupling, a narrow gap in r²SCAN+rVV10 of a compound of Sb, Te, Hg or Tl can be too wide as well as too narrow."], "caution": "Some of these results are doubtful; see the notes after them.", "values": {"static_permittivity": null, "electronic_permittivity": 8.6, "ionic_permittivity": null, "refractive_index": 2.93, "principal_refractive_indices": [1.721, 3.377, 3.38], "birefringence": 1.659, "reflectance_below_the_gap": 0.241, "electronic_polarisability_Å3_per_formula_unit": 20.1, "static_permittivity_tensor": null, "electronic_permittivity_tensor": [[11.4, 0, -0.02], [0, 11.4, 0], [-0.02, 0, 2.96]], "born_charges_e": [{"site": "N", "mean": -0.03, "tensor": [[-0.05, 0, 0.02], [0, -0.03, 0], [0.02, 0, -0.02]]}, {"site": "Te", "mean": 6.27, "tensor": [[9.05, 0, 0.01], [0, 9.05, 0], [0.03, 0, 0.7]]}, {"site": "S", "mean": -3.1, "tensor": [[-4.48, 0, -0.03], [0, -4.5, 0], [-0.03, 0, -0.33]]}], "infrared_active_frequencies_cm-1": [20, 27, 57, 64, 77, 306], "permittivity_that_each_adds": null, "other_optical_frequencies_cm-1": [84, 118, 236, 237, 274, 2400], "highest_polar_longitudinal_frequency_cm-1": 308}, "structure": {"cell": {"a": 6.567, "b": 3.785, "c": 10.066, "beta": 109.91}, "sites": [["N", "4i", 0.4575, 0, 0.5382], ["Te", "2a", 0, 0, 0], ["S", "4i", 0.248, 0, 0.8368]], "relaxed_in": "r²SCAN+rVV10", "starting_structure": "a calculated one from the Alexandria database"}, "ground_state": {"method": "r²SCAN+rVV10", "program": "dft", "energy_above_hull_meV_per_atom": 68, "magnetic_order": "none"}, "notes_on_the_results": {"notes": ["Light that passes straight through the layers has indices of 3.377 and 3.380, which differ by 0.003. The least direct gap is only 1.46 eV in r²SCAN+rVV10, whose gaps are usually too narrow, so the electronic permittivity and the figures that grow with it may be too large. In our tests r²SCAN's ε∞ was 7% above measurement in GaAs, but 29% in Cu₂O, whose band edge has d states.", "The static permittivity is too unsure to count as a result. A polar vibration, at 20 cm⁻¹, is too near zero to tell whether the crystal would distort, since for such a vibration a real frequency under 30 cm⁻¹ can't be told from an imaginary one. As calculated, the static permittivity would be 542 along b, and from 3.04 to 770 in the plane of a and c, with a mean of 439. The polar vibrations' mean frequency, weighted by what each adds and taken over inverse squares, is only roughly 25 cm⁻¹.", "The lowest optical vibration's kinetic energy is 63% N and 31% Te, and the highest one's 100% N.", "The structure's symmetry forbids piezoelectricity."]}, "run_times": {"this_property": ["r²SCAN+rVV10 finite-difference Γ-point phonons with their ground state, 2 runs (5 atoms): 30 s (192 k-points) and 62 s (784 k-points) on 16 vCPUs (Intel Xeon).", "r²SCAN DFPT permittivity and Born charges with their ground state (5 atoms, 192 k-points, further k-points of its own for the field's response): 32 s on 16 vCPUs (Intel Xeon).", "Together these used 33 vCPU-minutes."]}}